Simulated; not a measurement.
{"fragment": "SiFI2", "formula": "SiFI2", "face": "Mo₅Si₃(110)", "about": "Part of a network of reactions for the thermal atomic layer deposition of Mo5Si3 on itself. The slab was cut from the crystal at rev-vdW-DF2's lattice (a = 9.661, c = 4.905 Å), and is 6.8 Å thick, with its lowest 39% of atoms held and Si outermost. In rev-vdW-DF2 it had the lowest surface energy of 18 endings of 3 low-index faces that aren't polar, each in its smallest cell, at chemical potentials midway between those of the film's equilibria with its two neighbouring solids. In rev-vdW-DF2's tests of this slab with Cl, CO and an adatom, a finer k-mesh than the energies' moved an energy of adsorption by up to 0.01 eV (0.7%), a wider cell (where the site was the same) by 0.010 eV (0.5%), and more held layers by 0.11 eV (5.8%), where the percentages are of those energies' mean size.", "method": "Plane-wave PAW DFT. rev-vdW-DF2 made the structures and vibrations, from starts that learned potentials proposed, and r²SCAN+rVV10, optB88-vdW and RPBE are single points on those structures. optB88-vdW is close kin to rev-vdW-DF2, so their agreement shows little, and RPBE has no dispersion, so it binds large fragments too weakly. A star marks what is adsorbed. Each fragment is alone in its cell on a clean face, where a film that grows is crowded and rough. Energies are electronic, with no zero-point energy unless they say so. The slab is Mo30Si24, with its lowest 21 atoms held, in a cell of 1.01 nm² by 22.5 Å, with a dipole correction. Its k-mesh is 2×2 shifted for structures and 3×3 for energies, which are extrapolated from a Gaussian smearing of 0.2 eV. Each energy had a search for lower electronic states. rev-vdW-DF2's also tested for a magnet, and the other methods have spin only where it found one. Free molecules and solids were relaxed in rev-vdW-DF2 too, in cells and meshes of their own, and each method has one cutoff for them and the slab. Atoms count as bonded within 1.22 times the sum of their covalent radii plus 0.1 Å, and hollows of different stacking aren't told apart. Wavenumbers are with the slab held still, so by the reduced mass the stretch of a bond to one of its atoms is too low, by up to about half where that atom is much the lighter.", "search": "The learned potential PET-MAD relaxed 112 starts, which were made by docking it at random sites. It then tried 64 changes to the lowest. Another learned potential relaxed 144 more starts. DFT relaxed 5 of the proposed structures.", "known_errors": ["Against 9 binding energies of H, O and small molecules on Ru, Rh and Ir, derived from measurements, the mean absolute error was 0.33 eV (29% of the mean size) in rev-vdW-DF2, 0.49 (43%) in r²SCAN+rVV10, 0.33 (29%) in optB88-vdW and 0.29 (25%) in RPBE. In rev-vdW-DF2, all of them were too strong. RPBE's error is mostly that of NH₃ and two alkanes, which it binds too weakly or not at all. In rev-vdW-DF2, 7 differences between them of over 0.2 eV (0.61 on average) were 25% off, and 100% had the right sign. So rev-vdW-DF2 missed our pass mark (0.2 eV and 25%, with differences under 50% off and 85% right in sign). Trends between faces are barely tested. No measured case had a halogen, a precursor or a large ligand, or was on Mo or a compound.", "A random 75 early fragments were searched again, about three times as hard and from another seed. In rev-vdW-DF2 that found a state over 0.1 eV lower (3% of a mean formation energy) in 6 of them, by at most 0.8 eV. The larger ones among them had had about 50 to 65 starts on PET-MAD, where later ones have 112."], "first_starts_that_became_something_else_on_PET-MAD": {"SiFI* + I*": 10, "SiF* + 2 I*": 4, "F* + 2 I* + Si*": 1, "SiI2* + F*": 1}, "formation_energy_eV": {"reaction": "HF(g) + SiH4(g) + 2 HI(g) → SiFI2* + 3.5 H2(g)", "rev-vdW-DF2": -4.09, "r²SCAN+rVV10": -4.05, "optB88-vdW": -4.12, "RPBE": -2.32, "range": "1.80 eV, 49% of their mean size (0.07 eV without RPBE)", "signs": "agree"}, "in_rev-vdW-DF2": {"bonded": "Si to 1 Si; I to 2 Mo (×2)", "bonds_to_the_slab_Å": {"Si2–Si(s)": [2.53], "I3–Mo(s)": [2.83, 2.83], "I4–Mo(s)": [2.83, 2.83]}, "own_bonds_Å": {"F1–Si2": 1.64, "Si2–I3": 2.91, "Si2–I4": 2.91}, "bader_charge_e": -0.45, "bader_charges_e": {"F1": -0.88, "Si2": 1.04, "I3": -0.31, "I4": -0.31}, "work_function_eV": {"clean": 4.92, "with_it": 4.57}, "d_band_centre_of_the_bonded_atoms_when_clean_eV": -0.32, "largest_move_of_a_slab_atom_Å": 0.16, "wavenumbers_cm-1": "49 59 79 81 85 115 117 123 145 202 225 728", "poses_and_their_eV_above_it_on_the_structures_mesh": [["Si to 1 Si; I to 2 Mo (×2)", 0.0], ["Si to 1 Mo and 1 Si; I to 1 Mo", 0.25], ["Si to 1 Mo and 1 Si; I to 1 Mo", 0.27], ["F to 1 Mo; Si to 2 Mo", 0.32], ["Si to 1 Mo and 1 Si; I to 2 Mo", 0.52]], "structure_Å": "F1 0.00 0.00 2.27; Si2 1.03 1.11 1.62; I3 -1.21 2.96 1.53; I4 3.04 -0.99 1.53; Si(s) 0.90 0.96 -0.90; Mo(s) 0.00 3.66 -0.93; Mo(s) -1.84 1.66 -0.91; Mo(s) 3.65 0.27 -0.93; Mo(s) 1.79 -1.71 -0.91"}, "run_times": ["a search for a fragment's poses with the learned potential PET-MAD (58 atoms): 395 s on 16 vCPUs (AMD EPYC).", "relaxations with a learned potential, and not DFT (58 atoms): 19 s on one shared H100.", "rev-vdW-DF2 relaxation of a slab, 6 runs (54 to 58 atoms): 20 to 162 s each on 16 vCPUs (AMD EPYC, Intel Xeon).", "rev-vdW-DF2 single point on a slab, with a search for lower electronic states, 3 runs (54 to 58 atoms): 14 to 320 s each on 16 vCPUs (AMD EPYC, Intel Xeon).", "r²SCAN+rVV10 single point on a slab, with a search for lower electronic states, 2 runs (54 to 58 atoms): 103 to 105 s each on 16 vCPUs (Intel Xeon).", "optB88-vdW single point on a slab, with a search for lower electronic states, 2 runs (54 to 58 atoms): 19 to 74 s each on 16 vCPUs (AMD EPYC, Intel Xeon).", "RPBE single point on a slab, with a search for lower electronic states, 2 runs (54 to 58 atoms): 16 to 75 s each on 16 vCPUs (AMD EPYC, Intel Xeon).", "rev-vdW-DF2 force constants of an adsorbate by finite differences in the DFT code (58 atoms): 204 s on 16 vCPUs (AMD EPYC)."]}